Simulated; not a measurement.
{"formula": "CaZn(CO3)2", "space_group": "R-3", "property": "point defect", "of": {"defect": "Ca on Zn's site"}, "method": {"name": "DD-RSH-CAM supercell at one k-point, with the atoms held where r²SCAN left them after a search in PBEsol, and corrected for its size", "program": "VASP 6.6.1, with our DFT code for the band gap and the permittivities, and pydefect 0.10.1 for the correction"}, "notes": ["Charges from +2 to −2 were calculated, in a supercell of 80 atoms whose images lie 9.6 Å apart. There, at one mean-value k-point, away from Γ, VASP relaxed 14 defect structures with PBEsol, and then, with r²SCAN, the best at each charge that the defect held. A relaxation stops, often at its first step in the second functional, once it is predicted to gain under 4 meV more in the first or 8 meV in the second, and that gain is counted. One that runs out of steps may have up to 50 meV left. The size correction (after Kumagai and Oba) uses a static permittivity of 8.0 to 9.9 by axis.", "An electron that might trap itself beside it wasn't sought. This Ca has its usual valence at a charge of 0, so at −2 the last electrons may be trapped on the host's atoms beside it. Only the nearest neighbours are listed, so longer bonds may be left out.", "In our tests on nine oxides of Zn, Cd or main-group metals, DD-RSH-CAM's gap was always wider than the measured one, by 0.7 eV on average. So this gap may be too wide, and levels may lie nearer one edge or both than is given.", "The remaining notes are on the crystal's structure and ground state.", "The gap in r²SCAN is typically 20 to 30% too narrow, by our tests."], "caution": "Some of these results are doubtful; see the notes after them.", "structure": {"cell": {"a": 4.812, "c": 16.017}, "sites": [["Ca", "3a", 0, 0, 0], ["Zn", "3b", 0, 0, 0.5], ["C", "6c", 0, 0, 0.2423], ["O", "18f", 0.0275, 0.2799, 0.2436]], "relaxed_in": "r²SCAN", "starting_structure": "a calculated one from the Materials Project"}, "values": {"host_band_gap_eV": 8.97, "stable_charges": null, "transition_levels": [{"charges": "+1/0", "above_valence_band_eV": null, "below_conduction_band_eV": null}]}, "ground_state": {"method": "r²SCAN", "program": "our DFT code", "energy_above_hull_meV_per_atom": 1, "magnetic_order": "none"}, "notes_on_the_results": {"notes": ["VASP then ran DD-RSH-CAM on three of the defect's structures and on the perfect cell, with the atoms held. Those are the states that were stable in r²SCAN or might become so, and the hybrid hasn't tested any other charge. The valence-band top is the perfect cell's highest level, moved by r²SCAN's step from its k-point to the true top, and the gap of 9.0 eV is DD-RSH-CAM's by our DFT code. DD-RSH-CAM's share of exact exchange falls from 100% at short range to 34% at long range, which is the inverse of the crystal's electronic permittivity, and is half way between at 0.3 Å.", "The study in r²SCAN has these doubts. A hole traps itself beside it by 0.80 eV, and in the perfect crystal by 0.79 eV, so the defect hardly binds it, and the energy and levels at a charge of +1 aren't counted. The hybrid ran only on its structures, so a level beside a charge of +1 isn't settled here either.", "A charge of −2 isn't counted, since its last carriers are probably the band's own, which only so small a cell holds near the defect.", "As the Fermi level rises through the gap, the defect's charge seems to go from +1 to 0, then −2. (+1/0) isn't settled, and came out 1.23 eV above the valence-band top and 7.74 eV below the conduction-band bottom. (0/−2) isn't settled: at a charge of −1, its hole might trap itself in so polar a crystal, and no distortion that would trap it was calculated. Whatever that state's energy, the charges 0 and −2 cross 8.33 eV above the valence-band top and 0.64 eV below the conduction-band bottom. The charge of 0 may not be stable at all, since the state at a charge of −1 may lie lower.", "Counting from the valence-band top, the study from r²SCAN's energies, in HSE06's gap of 6.2 eV, has (+1/0) at 0.80 eV. That puts (+1/0) 5.38 eV below HSE06's conduction-band bottom. That study's energy at a charge of +1 isn't plain r²SCAN's, whose self-interaction tends to spread a carrier. The trapped hole's energy is taken from its orbital, as calculated in the same structure without that carrier. Not all of that study's levels are settled.", "At a charge of 0, it has 6 O at 2.30 Å, where Zn had 6 O at 2.10 Å. At a charge of +1, with one unpaired electron and 77% of the atoms' spin on two O, it has 6 O at 2.25 to 2.37 Å, where Zn had 6 O at 2.10 Å. At a charge of −2, it has 6 O at 2.29 Å, where Zn had 6 O at 2.10 Å.", "At a charge of +1, DD-RSH-CAM leaves a force of 3.0 eV/Å, net of any in the perfect cell, on an atom, so that state might gain up to some tenths of an eV by relaxing. With self-interaction taken out, the study in r²SCAN traps a hole 0.80 eV from the valence-band top, at a charge of +1. Methods can differ by half an eV or more on such a carrier, even on one structure."], "on_the_method": {"known_error": "This sort of defect wasn't checked systematically, but donors' levels deeper than 0.1 eV were 0.4 eV from measured ones on average, and anion vacancies' 0.2 eV."}}, "run_times": {"this_property": ["Our DFT code, r²SCAN DFPT permittivity and Born charges with their ground state (10 atoms, 98 k-points, further k-points of its own for the field's response): 5 s on 16 vCPUs (AMD EPYC).", "Our DFT code, RPA@r²SCAN dielectric matrix at one q-point with its ground state (10 atoms, 4 k-points, 961 empty bands, 150 eV screening cutoff): 5 s on 16 vCPUs (AMD EPYC).", "Our DFT code, DD-RSH-CAM single point (10 atoms, 4×4×4 k-mesh): 17 s on 16 vCPUs (AMD EPYC).", "Our DFT code, DD-RSH-CAM's screened stand-in single point with band energies (10 atoms, 4×4×4 k-mesh, bands at 2 k-points): 22 s on 16 vCPUs (AMD EPYC).", "Our DFT code, r²SCAN single point (10 atoms, 98 k-points): 5 s on 4 vCPUs (AMD EPYC).", "Our DFT code, HSE06 single point with band energies (10 atoms, 4×4×4 k-mesh, bands at 2 k-points): 18 s on 16 vCPUs (AMD EPYC).", "Our DFT code, r²SCAN single point with band energies (10 atoms, 196 k-points, bands at 4 k-points): 7 s on 4 vCPUs (AMD EPYC).", "Our DFT code, r²SCAN DFPT Γ-point phonons, permittivity and Born charges with their ground state (10 atoms, 98 k-points, further k-points of its own for the field's response): 14 s on 16 vCPUs (AMD EPYC).", "pydefect, finite-size charge corrections, 17 runs: 2 to 3 s each on 4 vCPUs, summing to 38 s.", "Its runs, timed or not, include those on the perfect crystal, and the semilocal search for the defect's structures."]}}